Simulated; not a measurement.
{"formula": "Na4SnCl6", "space_group": "Cmcm", "property": "relaxed structure and formation energy", "method": {"name": "r²SCAN", "program": "dft", "known_error": "On oxides and halides in our tests, it missed measured formation enthalpies by 0.07 eV per atom and volumes by 1% on average. Its competing phases and elements may have used any of our builds. Put on one zero, their energies agreed within 0.13 meV per atom in nine of ten, but about one magnetic run in fifty ended in another state."}, "notes": ["A learned potential took the relaxation's first steps, and DFT finished it. No distortion of lower symmetry was looked for, except any that an order of spins or orbitals brings, so the crystal may be unstable against one.", "The values with spin–orbit coupling rest on a further run, with no atom moved. All the others leave it out.", "The hull is built from a list of measured and predicted phases of these elements, in the same method. Most of those were relaxed by a learned potential and then loosely by DFT, which in a few left the potential's cell as it was.", "A label such as Na1 counts that element's sites, in the structure's order.", "The formation energy is relative to bcc Na, grey Sn and Cl₂ molecules.", "Our list of phases has no other structure of this formula, so none was compared.", "The gap of a halide in r²SCAN is typically 25 to 35% too narrow, by our tests.", "With spin–orbit coupling a gap in r²SCAN is usually too narrow, so it needn't be nearer the real one than the gap without."], "values": {"formation_energy_eV_per_atom": -1.816, "energy_above_hull_meV_per_atom": 25, "cohesive_energy_eV_per_atom": 3.21, "band_gap_eV": 3.92, "gap_is_direct": false, "least_direct_gap_eV": 4.07, "density_g_per_cm3": 2.72, "volume_Å3_per_atom": 23.51, "magnetic_order": "none", "formation_energy_with_spin_orbit_eV_per_atom": -1.813, "band_gap_with_spin_orbit_eV": 3.74, "least_direct_gap_with_spin_orbit_eV": 3.89, "dimensions_of_bonding": 3, "is_polar": false, "nearest_neighbours_Å": {"Na–Cl": 2.75, "Sn–Cl": 2.82}, "neighbours": {"Na1 and Na2": "6 Cl at 2.75 to 2.84 Å [NaCl₆ octahedron]", "Sn": "6 Cl (2 at 2.82 and 4 at 2.96 Å) [SnCl₆ trigonal prism]", "Cl1": "6 Na (2 at 2.80 and 4 at 2.81 Å)", "Cl2": "2 Na at 2.79 Å and 2 Sn at 2.82 Å", "Cl3": "5 Na (2 at 2.75, 2 at 2.78 and 1 at 2.80 Å)", "Cl4": "3 Na (1 at 2.75 and 2 at 2.84 Å) and 2 Sn at 2.96 Å"}, "shortest_distances_of_other_pairs_Å": {"Na–Na": 3.85, "Sn–Sn": 3.95}, "lowest_mixture_of_other_formulas": [{"formula": "NaCl", "space_group": "Fm-3m", "share_of_atoms": 0.636, "formation_energy_eV_per_atom": -2.098, "structure_is_from": "the Materials Project"}, {"formula": "NaSn2Cl5", "space_group": "Pnnm", "share_of_atoms": 0.364, "formation_energy_eV_per_atom": -1.393, "structure_is_from": "the Materials Project"}], "energy_above_that_mixture_meV_per_atom": 25}, "structure": {"cell": {"a": 3.949, "b": 13.071, "c": 20.038}, "sites": [["Na", "8f", 0, 0.0947, 0.1253], ["Na", "8f", 0, 0.3604, 0.04], ["Sn", "4c", 0, 0.8441, 0.25], ["Cl", "4a", 0, 0, 0], ["Cl", "4c", 0, 0.19, 0.25], ["Cl", "8f", 0, 0.2709, 0.5872], ["Cl", "8f", 0, 0.45, 0.1643]], "relaxed_in": "r²SCAN", "before_relaxation": {"source": "a calculated one from the Alexandria database", "space_group": "Cmcm", "cell": {"a": 3.982, "b": 13.312, "c": 20.413}, "sites": [["Na", "8f", 0, 0.0976, 0.125], ["Na", "8f", 0, 0.361, 0.0404], ["Sn", "4c", 0, 0.8484, 0.25], ["Cl", "4a", 0, 0, 0], ["Cl", "4c", 0, 0.1961, 0.25], ["Cl", "8f", 0, 0.2714, 0.5855], ["Cl", "8f", 0, 0.451, 0.165]]}}, "notes_on_the_results": {"notes": ["Through its 6 Cl, Na1 shares edges with 7 Na and 1 Sn, and corners with 4 Na (Na–Cl–Na 127 to 180°) and 4 Sn. Through its 6 Cl, Na2 shares edges with 10 Na, and corners with 4 Na (Na–Cl–Na 176 to 180°) and 2 Sn. Through its 6 Cl, Sn shares faces with 2 Sn, edges with 2 Na, and corners with 12 Na.", "The relaxed crystal is itself among the listed phases, one from Alexandria.", "No moments survive from a start with parallel spins.", "The band gap is indirect, from a point near k = (0.23, 0.08, 0.09) to the zone-boundary point k = (0, 1, 0.5). The least direct gap lies at the zone-boundary point k = (0, 1, 0). Here k is in the reciprocal axes of the conventional cell."]}, "run_times": {"relaxation_and_ground_state": ["The learned potential PET-MAD, first guess at the structure, which DFT may not use (22 atoms): 10 s on 4 vCPUs (Intel Xeon).", "r²SCAN single point (22 atoms, 24 k-points, spin-polarised): 3 s on one H100 GPU.", "r²SCAN single point, 2 runs (22 atoms): 5 s (15 k-points) and 17 s (80 k-points) on 4 vCPUs.", "r²SCAN relaxation (22 atoms, 24 k-points, 4 steps): 12 s on 4 vCPUs (AMD EPYC).", "r²SCAN single point with band energies, 3 runs (22 atoms, 24 k-points): from 15 s (bands at 16 k-points) to 28 s (bands at 49 k-points) on 4 vCPUs, summing to 61 s.", "r²SCAN+SOC single point with band energies (22 atoms, 15 k-points, bands at 13 k-points): 29 s on 4 vCPUs (AMD EPYC 9R45).", "r²SCAN+SOC single point with band energies (22 atoms, 15 k-points, with a search for the band edges over many further k-points): 34 s on 16 vCPUs (Intel Xeon).", "Together these used 18 vCPU-minutes and 3 s of an H100."]}}